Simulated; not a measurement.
{"material": "amorphous Si₉₀H₁₀ at 2.199 g/cm³", "family": "covalent amorphous films", "design": {"base": "Si", "second": "H", "second_percent": 10, "third": null, "third_percent": 0, "fourth": null, "fourth_percent": 0, "packing": 96}, "nominal_atomic_percent": {"H": 10.0, "Si": 90.0}, "method": "One cell of this glass, which learned potentials quenched from the melt and DFT then relaxed. One cell's values scatter about the glass's. Springs hindered gas molecules from forming while it was hot, and where there is Si they also hinder any O from bonding to C or H. The density is an input. So fast a quench leaves far more dangling bonds than a real film has, and the composition may really crystallise or unmix. VASP then calculated the cells in r²SCAN+rVV10 at one k-point, without spin. A cell counts as relaxed if no force is over 0.15 eV/Å. A learned potential proposes how the ions follow a strain or a field, and directions in which it slides are pinned. That can leave one cell's modulus a fifth too high. The moduli are Voigt's averages, an upper bound. Neighbours are counted within 0.4 Å of the sum of their covalent radii but not across four-membered rings, and their means are over the atoms other than hydrogen. The mean bond length averages each kind of bond's median, and leaves out bonds to hydrogen. The formation energy is from the elements' crystals and molecules, whose runs had their own cutoff and k-meshes, with no correction. The electrons' responses are plain r²SCAN's. The spectrum is of independent electrons on a finer mesh, with the empty bands raised by HSE06's shift. The index is at 633 nm, from ε∞ in a finite field, with that spectrum's dispersion. A defect's absorption can pull a cell's index below √ε∞.", "check_against_measurements": {"summary": "Against measurements on deposited films, at their measured densities, this method's mean error, and its root-mean-square error in a change, were: Young's modulus 15% high and 31% (9 cases, and 4 with no value); index 31% high and 76% (10 cases, and 7 with no value); dielectric constant κ 4% low and 23% (13 cases, and 1 with no value). Over amorphous materials of all sorts, they were 1% high and 2% for 50 bond lengths, and 1% high and 13% for 53 coordination numbers. The index did no better than predicting no change. No formation energy or thermal conductivity was compared.", "properties": {"Young's modulus": {"bar": "missed, with an error in a change of 31%, against a bar of 22% and 143% for predicting no change", "least_change_taken_as_resolved": "37%"}, "dielectric constant κ": {"bar": "missed, with an error in a change of 23%, against a bar of 15% and 40% for predicting no change", "least_change_taken_as_resolved": "27%"}, "mean bond length": {"bar": "missed, with an error in a change of 2.7% among films, against a bar of 2% and 22% for predicting no change", "least_change_taken_as_resolved": "4%"}, "mean coordination number": {"bar": "missed, with an error in a change of 13% (15% among films), against a bar of 10% and 69% for predicting no change", "least_change_taken_as_resolved": "17%"}}, "failed": {"refractive index": "an error in a change of 76%, against a bar of 3.5% and 18% for predicting no change"}}, "atoms_in_the_cell": {"H": 10, "Si": 95}, "density_g_per_cm3": 2.199, "youngs_modulus_gpa": 94.234, "mean_coordination": 3.958, "mean_bond_length_angstrom": 2.348, "formation_energy_ev_per_atom": 0.266, "pressure_gpa": 0.582, "bulk_modulus_gpa": 61.755, "shear_modulus_gpa": 37.824, "failures": [], "structure_from_the_learned_potential": {"cubic_cell_side_angstrom": 12.646, "positions_angstrom": {"H": [[8.436, 7.126, 3.498], [1.367, 5.282, 1.823], [10.005, 5.922, 5.081], [12.379, 4.279, 4.312], [5.009, 4.224, 6.252], [6.902, 3.853, 2.923], [2.607, 3.051, 1.077], [10.791, 4.971, 3.018], [7.893, 4.766, 5.126], [6.047, 7.453, 3.138]], "Si": [[8.47, 10.375, 6.128], [7.332, 5.886, 11.636], [9.869, 8.685, 1.237], [0.939, 4.628, 7.583], [5.122, 1.92, 8.214], [11.4, 5.649, 12.554], [10.425, 12.256, 1.014], [3.924, 8.864, 6.96], [12.193, 10.251, 5.347], [4.551, 5.535, 6.809], [12.283, 8.51, 11.045], [5.901, 1.098, 5.009], [6.183, 10.831, 9.201], [3.295, 12.036, 9.533], [8.249, 11.328, 8.343], [3.782, 9.035, 11.929], [3.359, 8.715, 4.6], [2.556, 5.325, 2.731], [11.983, 1.848, 11.468], [4.248, 5.588, 1.005], [0.887, 11.885, 4.204], [7.605, 0.86, 3.515], [10.284, 2.47, 5.846], [4.813, 3.54, 9.801], [9.617, 6.518, 11.185], [2.648, 10.457, 3.161], [2.76, 6.455, 10.079], [5.626, 8.23, 4.34], [9.363, 2.975, 1.128], [11.547, 9.798, 7.625], [1.784, 3.146, 5.998], [10.062, 5.095, 1.724], [12.39, 8.036, 4.349], [4.421, 10.926, 7.786], [12.098, 8.429, 2.023], [0.39, 10.666, 11.113], [2.728, 2.839, 10.529], [1.866, 6.923, 4.432], [8.533, 6.88, 2.024], [3.285, 2.2, 0.055], [0.641, 10.449, 2.047], [10.135, 11.127, 4.637], [10.801, 6.982, 5.757], [5.442, 0.25, 9.952], [5.84, 7.397, 6.478], [12.365, 2.935, 4.977], [6.572, 10.31, 4.68], [8.403, 3.821, 6.161], [8.532, 4.731, 8.272], [2.378, 0.07, 0.411], [9.513, 8.499, 7.025], [5.782, 11.349, 1.041], [11.657, 11.41, 9.374], [10.806, 1.491, 2.317], [0.066, 8.12, 8.708], [4.724, 5.698, 9.114], [2.905, 12.629, 5.26], [9.981, 8.833, 11.474], [6.372, 6.864, 0.956], [11.951, 4.122, 10.846], [0.061, 12.0, 0.354], [5.849, 9.13, 0.337], [10.427, 1.998, 8.064], [8.316, 1.042, 8.295], [9.691, 2.185, 11.548], [9.495, 10.642, 2.409], [2.303, 7.827, 8.252], [6.903, 2.148, 6.767], [9.782, 0.8, 4.316], [9.547, 10.945, 10.297], [6.477, 7.058, 9.829], [6.539, 3.654, 11.317], [2.345, 6.155, 6.584], [7.331, 11.369, 2.728], [3.955, 1.382, 3.7], [5.775, 9.084, 10.659], [6.507, 0.278, 12.098], [8.213, 2.873, 9.836], [8.893, 12.645, 11.85], [2.794, 6.985, 12.372], [11.843, 6.167, 7.693], [0.383, 1.538, 3.24], [2.957, 1.496, 7.106], [12.154, 1.037, 9.273], [7.766, 7.054, 7.9], [3.838, 12.171, 2.14], [1.865, 1.163, 9.105], [0.451, 7.248, 0.201], [7.237, 2.652, 2.097], [5.006, 11.714, 5.707], [2.346, 3.1, 3.637], [5.713, 2.296, 0.363], [1.379, 4.599, 9.877], [10.484, 5.278, 9.341], [2.65, 10.989, 11.45]]}}, "structure_relaxed_by_dft": {"cubic_cell_side_angstrom": 12.646, "positions_angstrom": {"H": [[8.463, 7.137, 3.524], [1.304, 5.306, 1.869], [9.997, 5.898, 5.068], [12.47, 4.242, 4.288], [4.955, 4.274, 6.207], [6.956, 3.897, 2.953], [2.554, 3.04, 1.132], [10.799, 4.931, 3.034], [7.946, 4.752, 5.098], [6.041, 7.422, 3.16]], "Si": [[8.463, 10.384, 6.107], [7.327, 5.887, 11.671], [9.836, 8.652, 1.209], [0.959, 4.635, 7.582], [5.141, 1.954, 8.243], [11.389, 5.643, 12.554], [10.415, 12.224, 0.97], [3.943, 8.885, 6.968], [12.191, 10.243, 5.32], [4.526, 5.581, 6.801], [12.274, 8.498, 11.014], [5.91, 1.083, 4.986], [6.208, 10.85, 9.216], [3.322, 12.066, 9.565], [8.258, 11.334, 8.318], [3.838, 9.049, 11.998], [3.358, 8.735, 4.613], [2.538, 5.333, 2.734], [11.955, 1.918, 11.479], [4.264, 5.535, 1.0], [0.957, 11.927, 4.31], [7.628, 0.877, 3.507], [10.296, 2.516, 5.77], [4.778, 3.569, 9.826], [9.596, 6.517, 11.185], [2.581, 10.473, 3.198], [2.759, 6.497, 10.073], [5.632, 8.239, 4.338], [9.367, 2.963, 1.112], [11.529, 9.807, 7.608], [1.769, 3.129, 6.019], [10.068, 5.086, 1.737], [12.395, 8.013, 4.334], [4.445, 10.938, 7.798], [12.049, 8.328, 2.007], [0.426, 10.633, 11.094], [2.701, 2.882, 10.567], [1.88, 6.925, 4.459], [8.522, 6.854, 2.048], [3.255, 2.23, 0.092], [0.711, 10.228, 1.872], [10.125, 11.109, 4.603], [10.786, 6.972, 5.734], [5.468, 0.271, 9.968], [5.852, 7.42, 6.488], [12.406, 2.879, 4.932], [6.576, 10.325, 4.639], [8.386, 3.819, 6.176], [8.497, 4.764, 8.282], [2.334, 0.08, 0.405], [9.507, 8.504, 7.002], [5.722, 11.335, 1.043], [11.655, 11.414, 9.378], [10.832, 1.455, 2.26], [0.062, 8.124, 8.68], [4.714, 5.717, 9.11], [2.953, 0.024, 5.353], [9.965, 8.825, 11.448], [6.368, 6.857, 0.993], [11.925, 4.164, 10.803], [0.058, 11.915, 0.373], [5.965, 9.136, 0.334], [10.498, 1.64, 7.869], [8.29, 1.058, 8.312], [9.655, 2.172, 11.517], [9.465, 10.621, 2.372], [2.314, 7.918, 8.296], [6.886, 2.141, 6.746], [9.811, 0.788, 4.28], [9.534, 10.941, 10.286], [6.467, 7.071, 9.858], [6.494, 3.674, 11.355], [2.314, 6.226, 6.648], [7.309, 11.4, 2.695], [3.941, 1.383, 3.716], [5.767, 9.106, 10.661], [6.468, 0.292, 12.133], [8.144, 2.923, 9.866], [8.849, 12.635, 11.838], [2.829, 6.977, 12.367], [11.854, 6.169, 7.669], [0.416, 1.48, 3.21], [2.99, 1.535, 7.159], [12.187, 1.045, 9.301], [7.766, 7.075, 7.928], [3.79, 12.184, 2.167], [1.878, 1.184, 9.144], [0.478, 7.222, 0.16], [7.245, 2.688, 2.112], [5.037, 11.708, 5.72], [2.38, 3.119, 3.672], [5.69, 2.313, 0.403], [1.366, 4.647, 9.875], [10.46, 5.327, 9.314], [2.683, 10.977, 11.467]]}}, "run_times": ["melt and quenches on learned NEPs in LAMMPS, and an anneal on PET-MAD-S 1.6, 6 runs (105 to 111 atoms): 3,430 to 6,322 s each on 4 vCPUs (AMD EPYC).", "r²SCAN+rVV10 relaxation in VASP, 6 runs (105 to 111 atoms): 149 to 745 s each on 16 vCPUs (AMD EPYC, Intel Xeon).", "r²SCAN response to a field in VASP, 3 runs (105 to 111 atoms): 895 to 1,161 s each on 16 vCPUs (AMD EPYC, Intel Xeon).", "r²SCAN+rVV10 force constants in VASP, 3 runs (105 to 111 atoms): 380 to 665 s each on 16 vCPUs (AMD EPYC).", "r²SCAN+rVV10 elastic constants in VASP, 6 runs (105 to 111 atoms): 423 to 688 s each on 16 vCPUs (AMD EPYC, Intel Xeon).", "HSE06 levels in VASP, 4 runs (105 to 111 atoms): 68 to 520 s each on 16 vCPUs (AMD EPYC, Intel Xeon).", "r²SCAN optical spectrum in VASP, 4 runs (105 to 111 atoms): 216 to 339 s each on 16 vCPUs (AMD EPYC, Intel Xeon).", "r²SCAN response to a field in VASP, with no result: 63 s on 16 vCPUs (AMD EPYC)."]}